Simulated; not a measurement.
{"formula": "Ba2Sr2Zn3Si5", "space_group": "P-6m2", "property": "orbital make-up of the electronic states", "method": {"name": "r²SCAN, with Löwdin's projections of the states", "program": "our DFT code", "known_error": "In our tests on 61 crystals, our DFT code and VASP agreed within 0.05 eV on a centre and 1 point on a share nine times in ten, but another choice of orbitals often changes a share by 10 to 60% of itself, and typically moves a centre by 0.1 eV, or by 0.3 for an early metal's d and 0.7 for a metal's p."}, "notes": ["Our DFT code projects the states on free atoms' orbitals, made orthogonal by Löwdin's method, and our own script averages over energy, so counts and shares are approximate.", "A shell's centre is the mean energy of the middle 80% of its filled states, over all its element's atoms, and its marks are the means around their 10% and 90% points. Its count includes its share of the bonds, so a formally empty shell has one too.", "In our tests against measurement (in arXiv:1505.05245 and arXiv:2007.11150), r²SCAN put the d states of Zn and Cd 1.6 to 3.2 eV too high.", "Energies are from the Fermi level, and states are counted down to −17 eV. A shell may have gaps between its marks, so its centre is a mean and needn't be a level. Weight in a distant band can pull a mark far out, and the centre too.", "Densities of states are of both spins, and are converged to about 5%, except beside narrow peaks and in dips. Those at the Fermi level are averaged over about 0.1 eV, so beside a steep edge they take in its tail.", "The rest of the states lies in shells that aren't named, such as most elements' outer s, or in no orbital, as between the atoms. Most metals' empty p shells aren't projected on, so their neighbours' counts and shares take in part of that weight.", "The empty d shells of Ba and Sr are projected on for the shares, and not for the counts.", "The d shells of Ba and Sr are wide enough to take in part of the neighbours' states, so their weight at the Fermi level can be too high.", "These states are calculated without spin–orbit coupling, which would split Ba 5p."], "structure": {"cell": {"a": 4.262, "c": 19.075}, "sites": [["Ba", "2g", 0, 0, 0.3691], ["Sr", "2g", 0, 0, 0.1194], ["Zn", "1c", "1/3", "2/3", 0], ["Zn", "2i", "2/3", "1/3", 0.2385], ["Si", "1d", "1/3", "2/3", 0.5], ["Si", "1e", "2/3", "1/3", 0], ["Si", "1f", "2/3", "1/3", 0.5], ["Si", "2h", "1/3", "2/3", 0.237]], "relaxed_in": "r²SCAN", "starting_structure": "a calculated one, made by putting other elements into a structure from the Materials Project or the Crystallography Open Database and relaxing it with the learned potential PET-OMat"}, "values": {"filled_shells": {"Ba 5p": {"electrons_per_atom": 6.0, "centre_eV": -13.62, "lower_mark_eV": -13.9, "upper_mark_eV": -12.9}, "Zn 3d": {"electrons_per_atom": 10.0, "centre_eV": -7.46, "lower_mark_eV": -7.8, "upper_mark_eV": -7.1}, "Si 3p": {"electrons_per_atom": 3.8, "centre_eV": -2.29, "lower_mark_eV": -6.0, "upper_mark_eV": -0.7}}, "states_at_the_fermi_level_per_eV_per_atom": 0.29, "mean_states_per_eV_per_atom_in_ranges_from_the_fermi_level": {"−1.5 to 0 eV": 0.54, "−0.3 to 0 eV": 0.28, "0 to 0.3 eV": 0.29, "0 to 1.5 eV": 0.37}, "shares_at_the_fermi_level_percent": {"Si 3p": 44, "Ba 5d": 30, "Sr 4d": 6, "Zn 3d": 1, "the rest": 19}, "states_at_the_fermi_level_per_eV_per_atom_of_its_element": {"Ba 5d": 0.51, "Sr 4d": 0.11, "Zn 3d": 0.009, "Si 3p": 0.3}}, "ground_state": {"method": "r²SCAN", "program": "our DFT code", "energy_above_hull_meV_per_atom": 34, "magnetic_order": "none"}, "notes_on_the_results": {"notes": ["Within 1.5 eV of the Fermi level the density of states, per eV and atom and averaged over about 0.1 eV, is highest (0.91) at −1.20 eV. It stays above half of that from −1.88 to −0.63 eV, which reaches beyond those 1.5 eV. Within 1.5 eV of the Fermi level it is lowest (0.26) at −0.05 eV."]}, "run_times": {"this_property": ["Our DFT code, r²SCAN single point with density of states, 2 runs (12 atoms, 300 k-points, 1,296-point k-mesh for the density of states): 34 to 36 s each on 16 vCPUs (AMD EPYC).", "Of these, the runs added for the analysis of the shells (methods run: r²SCAN) used 9.1 vCPU-minutes.", "Of these, the runs added for the analysis of the Fermi level (methods run: r²SCAN) used 9.6 vCPU-minutes.", "A calculation may also rest on runs that weren't added for it."]}}